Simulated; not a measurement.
{"material": "amorphous SiO₂/largely crystalline HfO₂ with an oxide layer of 50% Dy and 50% W", "family": "dipole layers between amorphous silica and largely crystalline hafnia", "design": {"dopant": "Dy", "codopant": "W", "share": 50}, "added_cations_1e14_per_cm2": {"Dy": 3.63, "W": 3.63}, "method": "Learned potentials made this structure. NEP89 quenched the two films, and PET-MAD relaxed them, and then, with every mass set to 25 u, melted the middle of the stack at 5000 K, held it at 3200 K for 4.5 ps, cooled it to 1400 K in 9 ps and then to 100 K, and relaxed it. r²SCAN in our DFT code at 500 eV (PAW, Γ point, dipole correction) then relaxed it for up to 12 steps, towards 0.12 eV/Å. Atoms tagged 0 stayed where the potentials put them, and those tagged 2 moved as one body. The undoped stacks' and crystalline oxides' values were calculated beforehand in our DFT code, with the same PAW files. A threshold shift is the vacuum step of a blank, which is the same stack with a layer of HfO₂, less this stack's. The learned potential is poor for open 4f shells, so it melted Y in place of Dy, and only the DFT relaxation tells the two apart. There Dy is trivalent, with its 4f electrons held in the core, so their levels are left out of the gap.", "check_against_measurements": "This method missed its check: for six elements, differences between mean shifts were 0.32 V off, where 0.25 was allowed and predicting no change gives 0.44. That supports a large change's direction, and not its size. The other quantities are unchecked. Measured with Dy alone, in other stacks: about −0.25 V from a 1 nm cap, of which an unknown share reached the interface (Van Elshocht et al., Journal of Vacuum Science and Technology B 27, 209, 2009). No measured shift was compared for W.", "limits": "There is no silicon channel, gate metal or fixed charge, and the layer was put at the interface by hand. The potentials have no explicit long-range electrostatics. PET-MAD's energies favour large dipoles more than r²SCAN's do, so it probably exaggerates differences between layers. The slab's free faces can set its gap. The melt's height is fixed by an assumed volume for each oxide, which the added thickness mostly repeats.", "note": "This is one small glass. Its step scatters from glass to glass by 0.6 to 1.2 V, depending on the layer, so only the mean of many is a prediction. A state's shares are as our DFT code divides it among the atoms, and another division would give other shares.", "caution": "Some of these results are doubtful; see the notes after them.", "zero_of_the_shifts": "The blank only adds HfO₂ to HfO₂, which should shift nothing, yet its vacuum step lies 0.26 ± 0.05 V from that of the stack with no layer, for an unknown cause. So the zero of these shifts is unsure by about that much, and those from the blank were mostly more negative than the measured ones.", "threshold_shift_of_all_cells_V": {"mean": -0.297, "standard_error": 0.073, "cells": 128, "mean_from_the_stack_with_no_layer": -0.032}, "r2SCAN": {"vacuum_step_hafnia_less_silica_eV": -0.255, "slab_gap_eV": 3.919, "highest_filled_state_shares": {"Si": 0.0, "O": 0.96, "Hf": 0.02, "W": 0.01, "Dy": 0.01}, "lowest_empty_state_shares": {"Si": 0.0, "O": 0.37, "Hf": 0.07, "W": 0.5, "Dy": 0.05}, "threshold_shift_V": -0.596, "largest_force_left_eV_per_angstrom": 0.313, "dopants": {"Dy": {"effective_coordination_number": 6.06, "oxygen_bond_angstrom": 2.313, "share_of_its_oxygens_on_Si": 0.08, "share_of_its_oxygens_on_Hf": 0.62}, "W": {"effective_coordination_number": 4.38, "oxygen_bond_angstrom": 1.827, "share_of_its_oxygens_on_Si": 0.0, "share_of_its_oxygens_on_Hf": 0.5}}, "Si_O_Si_bridges": 48, "oxygens_on_one_Si": 0, "O_O_bonds": 0}, "structure_from_the_learned_potentials": {"cell_angstrom": [10.5, 10.5, 30.0], "elements": "Si O Si O O O O O O Si O O O O Si Si O Si O Si O O O O Si O Si Si O O Si O O Si Si Si O O O Si O Si O O O Si Si Si Si O O O O O O O O O O O Si Si O O Si O O Si O O O O O O O Hf Hf O O Hf O O O Hf O O Hf O Hf O O Hf O Hf O O Hf Hf O O Hf O O Hf O O O O Hf Hf Hf O O O O O Hf O Hf O O O O O O O O Hf Hf O O O Hf Hf Hf O O O O O O Hf Hf O O O O O O O W O O Dy Dy W Dy O O O O O O O Dy O O W O W", "tags": "00010100001101010001111001111001111101100101001000011001000111011110001111212111112121212121211111221211212122221112212222211211122122121222122211111111111111111111111111", "positions_angstrom": [[9.522, 5.212, 6.404], [1.116, 10.161, 7.615], [8.882, 2.516, 6.398], [1.499, 9.867, 11.686], [2.77, 6.05, 5.572], [8.224, 2.927, 12.392], [8.828, 3.955, 5.621], [6.67, 3.954, 8.971], [2.35, 8.626, 5.69], [1.227, 9.735, 6.025], [0.414, 7.516, 12.452], [9.142, 5.504, 12.462], [7.623, 1.512, 6.131], [4.582, 8.326, 10.017], [9.323, 7.994, 6.344], [3.399, 4.422, 9.143], [2.025, 3.406, 5.31], [4.542, 7.228, 8.855], [2.175, 1.933, 7.36], [2.666, 0.36, 11.146], [8.591, 1.19, 10.487], [0.775, 1.859, 9.544], [2.312, 1.896, 11.676], [5.944, 7.46, 8.036], [6.15, 8.318, 6.656], [4.059, 10.292, 11.706], [9.401, 7.054, 12.014], [10.259, 8.027, 9.407], [2.792, 0.349, 9.528], [8.635, 5.38, 7.772], [1.447, 2.0, 5.903], [7.384, 9.369, 10.464], [6.203, 2.096, 10.903], [7.221, 9.207, 12.087], [9.236, 4.042, 11.756], [1.318, 2.871, 10.708], [1.71, 0.561, 5.182], [4.279, 3.111, 9.473], [5.777, 8.515, 12.377], [3.375, 7.465, 6.14], [9.518, 6.581, 5.562], [7.558, 1.62, 11.676], [7.717, 8.217, 6.236], [4.244, 5.762, 9.508], [3.365, 7.484, 7.766], [2.111, 4.739, 6.286], [1.569, 8.226, 11.568], [8.258, 4.146, 8.747], [6.875, 0.624, 7.297], [3.033, 4.495, 7.581], [9.944, 7.774, 7.85], [7.33, 0.281, 12.605], [0.258, 3.411, 11.805], [5.924, 9.937, 6.749], [8.842, 2.826, 7.996], [9.916, 9.576, 9.747], [4.935, 7.755, 5.685], [0.576, 4.932, 6.784], [10.242, 9.147, 5.656], [1.279, 7.83, 9.989], [8.481, 10.288, 9.691], [5.811, 2.652, 9.426], [5.98, 1.523, 8.289], [9.331, 7.098, 10.377], [4.394, 8.695, 11.57], [8.952, 4.258, 10.184], [8.351, 8.154, 12.612], [1.67, 0.915, 8.513], [10.326, 1.927, 6.026], [8.086, 10.448, 8.142], [2.082, 4.156, 10.081], [3.08, 7.832, 12.029], [3.222, 6.08, 15.441], [0.876, 8.733, 16.244], [1.431, 4.672, 24.813], [1.47, 10.264, 19.587], [8.436, 6.117, 23.283], [0.054, 8.954, 18.896], [3.294, 6.302, 19.319], [10.134, 7.762, 20.637], [5.124, 3.337, 16.379], [1.543, 1.065, 21.2], [6.679, 2.282, 22.807], [10.319, 2.336, 20.725], [1.424, 2.229, 24.75], [6.709, 6.495, 19.019], [3.18, 3.525, 24.389], [1.306, 6.409, 21.06], [6.681, 3.532, 24.394], [8.637, 4.408, 17.233], [4.934, 9.923, 24.81], [3.209, 2.519, 20.696], [10.178, 7.524, 22.792], [3.155, 7.721, 20.694], [8.395, 1.486, 21.096], [9.821, 6.577, 18.862], [4.9, 10.228, 19.353], [2.695, 7.687, 16.407], [6.684, 10.251, 22.996], [8.437, 9.929, 24.808], [6.541, 2.329, 20.669], [3.184, 4.996, 22.998], [1.536, 3.55, 20.743], [6.725, 7.82, 20.623], [10.181, 10.251, 22.986], [6.777, 3.904, 19.421], [3.179, 2.274, 22.802], [10.364, 1.002, 19.26], [4.934, 0.866, 23.288], [10.184, 8.778, 24.376], [1.432, 0.863, 23.275], [10.173, 2.278, 22.796], [9.585, 4.01, 20.056], [0.061, 3.148, 15.058], [8.398, 6.368, 21.079], [8.432, 2.236, 24.759], [4.934, 6.114, 23.286], [4.859, 3.643, 20.946], [3.185, 8.777, 24.38], [6.694, 7.53, 22.801], [3.188, 7.523, 22.797], [3.186, 10.247, 22.989], [4.928, 4.675, 24.818], [2.36, 2.119, 16.209], [6.473, 1.1, 19.104], [1.434, 7.481, 24.745], [4.891, 1.048, 21.108], [3.797, 2.254, 17.4], [8.328, 5.167, 19.176], [8.444, 7.486, 24.758], [6.683, 5.002, 23.004], [3.094, 9.093, 19.096], [8.432, 0.87, 23.281], [1.433, 6.109, 23.279], [4.98, 5.139, 19.439], [4.927, 2.232, 24.763], [9.055, 1.565, 17.022], [4.939, 7.482, 24.756], [8.433, 4.68, 24.814], [10.183, 4.996, 22.994], [5.062, 6.361, 21.129], [6.689, 8.779, 24.386], [10.179, 3.526, 24.385], [1.435, 9.923, 24.8], [4.935, 8.876, 20.886], [9.505, 6.64, 15.953], [4.476, 8.392, 16.893], [3.487, 3.717, 18.811], [4.666, 0.388, 17.148], [0.642, 3.428, 17.838], [4.74, 4.989, 15.565], [1.347, 6.641, 17.492], [6.427, 9.013, 18.812], [1.408, 5.119, 19.181], [2.457, 2.505, 14.193], [9.831, 3.119, 16.692], [8.438, 10.386, 18.742], [6.17, 9.323, 15.138], [6.107, 5.923, 14.988], [1.393, 8.908, 21.051], [3.92, 4.006, 14.182], [8.542, 8.647, 17.273], [3.187, 9.008, 14.843], [8.442, 8.954, 20.603], [6.469, 7.567, 16.933], [3.148, 1.151, 19.122], [4.197, 0.953, 14.486], [10.175, 7.69, 17.142], [5.027, 5.673, 17.339], [4.581, 9.998, 15.475]]}, "structure_after_r2SCAN": {"cell_angstrom": [10.5, 10.5, 30.0], "elements": "Si O Si O O O O O O Si O O O O Si Si O Si O Si O O O O Si O Si Si O O Si O O Si Si Si O O O Si O Si O O O Si Si Si Si O O O O O O O O O O O Si Si O O Si O O Si O O O O O O O Hf Hf O O Hf O O O Hf O O Hf O Hf O O Hf O Hf O O Hf Hf O O Hf O O Hf O O O O Hf Hf Hf O O O O O Hf O Hf O O O O O O O O Hf Hf O O O Hf Hf Hf O O O O O O Hf Hf O O O O O O O W O O Dy Dy W Dy O O O O O O O Dy O O W O W", "tags": "00010100001101010001111001111001111101100101001000011001000111011110001111212111112121212121211111221211212122221112212222211211122122121222122211111111111111111111111111", "positions_angstrom": [[9.522, 5.212, 6.404], [1.116, 10.161, 7.615], [8.882, 2.516, 6.398], [1.503, 9.882, 11.688], [2.77, 6.05, 5.572], [8.185, 2.929, 12.366], [8.828, 3.955, 5.621], [6.67, 3.954, 8.971], [2.35, 8.626, 5.69], [1.227, 9.735, 6.025], [0.407, 7.528, 12.447], [9.125, 5.518, 12.444], [7.623, 1.512, 6.131], [4.552, 8.336, 10.0], [9.323, 7.994, 6.344], [3.389, 4.429, 9.144], [2.025, 3.406, 5.31], [4.542, 7.228, 8.855], [2.175, 1.933, 7.36], [2.67, 0.384, 11.172], [8.579, 1.196, 10.475], [0.728, 1.875, 9.483], [2.26, 1.928, 11.598], [5.944, 7.46, 8.036], [6.15, 8.318, 6.656], [4.073, 10.295, 11.683], [9.401, 7.068, 12.013], [10.271, 8.031, 9.414], [2.779, 0.373, 9.541], [8.635, 5.38, 7.772], [1.447, 2.0, 5.903], [7.387, 9.365, 10.433], [6.182, 2.088, 10.889], [7.217, 9.2, 12.055], [9.203, 4.051, 11.767], [1.28, 2.878, 10.64], [1.71, 0.561, 5.182], [4.267, 3.118, 9.46], [5.793, 8.48, 12.313], [3.375, 7.465, 6.14], [9.518, 6.581, 5.562], [7.534, 1.612, 11.661], [7.717, 8.217, 6.236], [4.24, 5.764, 9.506], [3.365, 7.484, 7.766], [2.111, 4.739, 6.286], [1.574, 8.242, 11.588], [8.258, 4.146, 8.747], [6.875, 0.624, 7.297], [3.033, 4.495, 7.581], [9.944, 7.774, 7.85], [7.313, 0.271, 12.575], [0.24, 3.397, 11.803], [5.924, 9.937, 6.749], [8.842, 2.826, 7.996], [9.928, 9.586, 9.74], [4.935, 7.755, 5.685], [0.576, 4.932, 6.784], [10.242, 9.147, 5.656], [1.29, 7.847, 9.999], [8.49, 10.289, 9.687], [5.799, 2.656, 9.422], [5.98, 1.523, 8.289], [9.338, 7.105, 10.371], [4.394, 8.694, 11.562], [8.968, 4.249, 10.178], [8.354, 8.171, 12.589], [1.67, 0.915, 8.513], [10.326, 1.927, 6.026], [8.086, 10.448, 8.142], [2.04, 4.174, 10.038], [3.083, 7.849, 12.052], [2.48, 6.653, 15.662], [0.23, 9.307, 16.215], [0.688, 5.054, 24.473], [0.677, 10.708, 19.268], [7.693, 6.499, 22.942], [-0.82, 9.463, 18.672], [2.636, 6.83, 18.779], [9.367, 8.176, 20.32], [4.034, 3.762, 15.958], [0.777, 1.476, 20.87], [5.936, 2.664, 22.467], [9.597, 2.804, 20.403], [0.681, 2.611, 24.41], [5.984, 6.928, 18.744], [2.436, 3.906, 24.049], [0.611, 6.802, 20.674], [5.938, 3.913, 24.053], [8.062, 4.855, 16.876], [4.191, 10.305, 24.469], [2.491, 2.89, 20.379], [9.434, 7.906, 22.452], [2.377, 8.099, 20.338], [7.67, 1.913, 20.719], [8.88, 7.143, 18.492], [4.234, 10.593, 18.837], [2.008, 8.317, 16.75], [5.941, 10.633, 22.656], [7.693, 10.311, 24.467], [5.786, 2.704, 20.328], [2.441, 5.377, 22.657], [0.841, 3.956, 20.479], [5.986, 8.233, 20.323], [9.437, 10.632, 22.646], [6.094, 4.315, 19.132], [2.435, 2.656, 22.461], [9.659, 1.524, 18.901], [4.191, 1.248, 22.947], [9.44, 9.16, 24.035], [0.688, 1.245, 22.934], [9.429, 2.66, 22.455], [9.026, 4.494, 19.585], [-0.546, 3.673, 14.632], [7.672, 6.732, 20.753], [7.689, 2.618, 24.419], [4.191, 6.496, 22.946], [4.134, 4.03, 20.59], [2.442, 9.159, 24.039], [5.951, 7.912, 22.46], [2.444, 7.905, 22.457], [2.442, 10.629, 22.649], [4.185, 5.057, 24.477], [1.496, 2.241, 15.8], [5.74, 1.503, 18.741], [0.69, 7.863, 24.405], [4.157, 1.42, 20.745], [2.814, 2.69, 17.071], [7.616, 5.582, 18.833], [7.7, 7.868, 24.418], [5.94, 5.384, 22.664], [2.144, 9.43, 18.593], [7.688, 1.252, 22.941], [0.69, 6.491, 22.938], [4.28, 5.542, 19.086], [4.183, 2.614, 24.423], [8.474, 2.037, 16.587], [4.196, 7.864, 24.416], [7.69, 5.062, 24.474], [9.439, 5.378, 22.653], [4.256, 6.753, 20.787], [5.946, 9.161, 24.045], [9.436, 3.908, 24.045], [0.691, 10.305, 24.46], [4.109, 9.26, 20.384], [8.917, 7.213, 15.492], [3.955, 9.017, 16.926], [2.693, 4.167, 18.517], [3.977, 1.005, 16.799], [0.118, 3.83, 17.4], [3.846, 5.535, 15.265], [0.48, 7.124, 17.355], [5.878, 9.458, 18.586], [0.743, 5.462, 18.855], [1.71, 2.916, 13.861], [9.248, 3.584, 16.291], [7.761, 10.803, 18.512], [5.403, 9.685, 14.845], [5.151, 6.494, 14.576], [0.673, 9.319, 20.718], [2.885, 4.699, 13.879], [7.799, 9.148, 16.896], [2.47, 9.373, 14.933], [7.705, 9.364, 20.42], [5.789, 7.977, 16.62], [2.381, 1.518, 18.787], [3.487, 1.277, 14.072], [9.416, 8.183, 16.823], [4.573, 5.968, 17.03], [3.867, 10.462, 15.227]]}, "notes_on_the_results": {"known_limit": "Where our DFT code holds a lanthanide's 4f shell in the core, it uses pslibrary's PAW files with an added f projector. That projector was set by agreement with VASP, so a repeat in VASP isn't wholly independent. "}, "run_times": ["melt and quench of 2 cells with the learned potential PET-MAD, 64 runs (170 atoms): 2,054 to 5,430 s each on 4 vCPUs (AMD EPYC, Intel Xeon).", "r²SCAN relaxation in our DFT code, 128 runs (170 atoms): 115 to 960 s each on 16 vCPUs (AMD EPYC, Intel Xeon).", "HSE06 single point in our DFT code, 4 runs (170 atoms): 704 to 1,156 s each on 16 vCPUs (AMD EPYC, Intel Xeon)."]}